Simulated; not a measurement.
{"step": "Mo(HI)NI* → MoNI* + HI*", "face": "β-Mo₂N(001)", "about": "Part of a network of reactions for the thermal atomic layer deposition of Mo2N on itself. The slab was cut from the crystal at rev-vdW-DF2's lattice (a = 4.244, c = 7.987 Å), and is 10.3 Å thick, with its lowest 67% of atoms held and Mo and N outermost. In rev-vdW-DF2 it had the lowest surface energy of 12 endings with the film's own formula, of 8 low-index faces that aren't polar, each in its smallest cell. In rev-vdW-DF2's tests of this slab with Cl, CO and an adatom, a finer k-mesh than the energies' moved an energy of adsorption by up to 0.03 eV (1.3%), a wider cell (where the site was the same) by 0.01 eV (0.4%), and more held layers by 0.01 eV (0.6%), where the percentages are of those energies' mean size. In rev-vdW-DF2 3.5% of the bulk crystal's phonon modes are imaginary, down to 125i cm⁻¹, so it may distort, though this slab didn't. By that functional's static energies this ending would take up more N wherever the film is stable, so a lone fragment here binds to a face that would probably be partly covered. Vibrations are taken on a rigid slab, so by the reduced mass the stretch of a bond to one of its N, other than H's, can be a quarter or more too low. The film is taken to be this form of the crystal, though it may grow in another, or be amorphous.", "method": "Plane-wave PAW DFT in our DFT code. rev-vdW-DF2 made the structures and vibrations, from starts that learned potentials proposed, and r²SCAN+rVV10, optB88-vdW and RPBE are single points on those structures. optB88-vdW is close kin to rev-vdW-DF2, so their agreement shows little, and RPBE has no dispersion, so it binds large fragments too weakly. A star marks what is adsorbed. Each fragment is alone in its cell on a clean face, where a film that grows is crowded and rough. Energies are electronic, with no zero-point energy unless they say so. The slab is Mo72N36, with its lowest 72 atoms held, in a cell of 1.08 nm² by 27.5 Å, with a dipole correction. Its k-mesh is 2×2 shifted for structures and 3×3 shifted for energies, which are extrapolated from a Gaussian smearing of 0.2 eV. Each energy had a search for lower electronic states. rev-vdW-DF2's also tested for a magnet, and the other methods have spin only where it found one. Wavenumbers are with the slab held still, so by the reduced mass the stretch of a bond to one of its atoms is too low, by up to about half where that atom is much the lighter. Reactants and products are each at their lowest found, and apart, from runs that aren't among those timed here. Atoms count as bonded within 1.22 times the sum of their covalent radii plus 0.1 Å, and hollows of different stacking aren't told apart.", "search": "The learned potential PET-MAD began 18 scans and 40 guesses with the bonds half made, and refined the lowest, which it also tried at 24 other places. Another learned potential climbed from 32 copies of the lowest tops. DFT tried 3 of the lowest paths, and a lower one may exist. Moves between sites and conformers are taken to be faster than the step. One calculator jumped between all these structures, which is the likely cause of any warning on its trajectory's energy.", "known_errors": ["Against 15 barriers of small molecules on Ru, Rh, Ir and NiAl, derived from measurements (three are those of functionals that match molecular beams, one of them RPBE), the mean absolute error was 0.41 eV (46% of the mean size) in rev-vdW-DF2, 0.50 (55%) in r²SCAN+rVV10, 0.35 (39%) in optB88-vdW and 0.16 (18%) in RPBE. On average rev-vdW-DF2 put the 7 from the gas 0.56 eV (77%) too low, the 5 splittings on the surface 0.29 eV (31%) too low and the 3 recombinations 0.28 eV (22%) too high. In rev-vdW-DF2, 29 differences between them of over 0.2 eV (0.87 on average) were 58% off, and 86% had the right sign. So rev-vdW-DF2 missed our pass mark (0.2 eV and 25%, with differences under 50% off and 85% right in sign). RPBE met it. Trends between faces are barely tested. No measured case had a halogen, a precursor or a large ligand, or was on Mo or a silicide.", "In all 26 whole reactions that were checked against tabulated enthalpies (of metal halides, carbonyls and RuO₄), all four methods put the way from the gaseous precursor to the film too far uphill, by a mean 1.6 to 1.9 eV a molecule (47% to 57% of the mean size). Their spread doesn't show this error, and how it's shared among the steps is unknown.", "A random 162 steps were searched again on PET-MAD alone, about three times as hard and from another seed. In rev-vdW-DF2 its top was over 0.1 eV lower (about 14% of a typical barrier) in 24, and that much higher in 11. Only 10 of the lower ones were converged saddles that lead to the products, and those were at most 0.5 eV lower.", "As a test of the program alone, VASP made r²SCAN+rVV10 single points on the same structures for 1099 steps of smaller fragments without spin. Its barriers differed from our DFT code's by a mean 0.004 eV (0.6% of their mean size), and by at most 0.03."], "outcome": "On the lowest proposed path DFT found no saddle, and its products relaxed straight back to the reactants. The path may rise further, so the barrier is a lower bound for it. The top is no stationary point: DFT relaxed it with its reacting coordinates held where PET-MAD's path was highest, and with springs on any other bond within the adsorbate that was about to part.", "reaction_energy_eV": {"rev-vdW-DF2": -0.69, "r²SCAN+rVV10": -0.71, "optB88-vdW": -0.63, "RPBE": -0.75, "range": "0.12 eV, 17% of their mean size (0.08 eV without RPBE)", "signs": "agree"}, "in_rev-vdW-DF2": {"apart": {"Mo(HI)NI*": "Mo to 2 Mo and 1 N; I to 1 Mo; N to 2 Mo", "MoNI*": "Mo to 4 Mo; I to 1 Mo; N to 1 Mo", "HI*": "I to 2 Mo"}, "along_the_path": {"before": {"eV_against_the_top_on_the_structures_mesh": -0.04, "parting_Mo1–I2_Å": 3.48, "bonded": "Mo to 4 Mo; I to 1 Mo; I to 2 Mo; N to 2 Mo"}, "top": {"eV_against_the_top_on_the_structures_mesh": 0.0, "parting_Mo1–I2_Å": 3.4, "bonded": "Mo to 4 Mo; I to 2 Mo (×2); N to 2 Mo"}}, "at_the_top": {"bonds_to_the_slab_Å": {"Mo1–Mo(s)": [2.48, 2.51, 3.03, 3.15], "I2–Mo(s)": [3.08, 3.4], "I4–Mo(s)": [2.9, 3.0], "N5–Mo(s)": [2.09, 2.11]}, "own_bonds_Å": {"Mo1–I2": 3.4, "I2–H3": 1.73, "Mo1–I4": 3.14, "Mo1–N5": 1.82}, "bader_charge_e": -1.0, "bader_charges_e": {"Mo1": 0.74, "I2": -0.02, "H3": -0.12, "I4": -0.44, "N5": -1.15}, "work_function_eV": {"clean": 4.15, "with_it": 4.01}, "d_band_centre_of_the_bonded_atoms_when_clean_eV": -0.3, "largest_move_of_a_slab_atom_Å": 0.22, "wavenumbers_cm-1": "26i 29 44 49 57 97 132 141 176 282 307 353 414 731 1572", "structure_Å": "Mo1 0.00 0.00 1.52; I2 -2.59 1.95 2.54; H3 -3.40 1.34 3.95; I4 -2.12 -2.22 2.15; N5 1.81 0.05 1.36; Mo(s) -0.78 -1.47 -0.32; Mo(s) 2.22 1.42 -0.20; Mo(s) -0.66 1.67 -0.23; Mo(s) 2.12 -1.34 -0.18; Mo(s) -3.71 1.58 -0.30; Mo(s) -3.78 -1.51 -0.25"}}, "notes": ["In rev-vdW-DF2, r²SCAN+rVV10, optB88-vdW, RPBE the top lies below the reactants or the products, so the barrier is at least the rise to the higher of those."], "run_times": ["a search for a fragment's poses with the learned potential PET-MAD (113 atoms): 683 s on 16 vCPUs (AMD EPYC).", "a search for a step's saddles with the learned potential PET-MAD (113 atoms): 1,660 s on 16 vCPUs (AMD EPYC).", "rev-vdW-DF2 search for a saddle and its ends in our DFT code, with the learned potential PET-MAD choosing the steps, 2 runs (113 atoms): 392 to 4,077 s each on 16 vCPUs (AMD EPYC, Intel Xeon).", "rev-vdW-DF2 relaxation of a slab in our DFT code (108 atoms): 56 s on 16 vCPUs (AMD EPYC).", "rev-vdW-DF2 single point on a slab in our DFT code, with a search for lower electronic states, 3 runs (108 to 113 atoms): 31 to 1,487 s each on 16 vCPUs (AMD EPYC, Intel Xeon).", "r²SCAN+rVV10 single point on a slab in our DFT code, with a search for lower electronic states, 2 runs (108 to 113 atoms): 227 to 323 s each on 16 vCPUs (AMD EPYC, Intel Xeon).", "optB88-vdW single point on a slab in our DFT code, with a search for lower electronic states, 2 runs (108 to 113 atoms): 93 to 95 s each on 16 vCPUs (AMD EPYC, Intel Xeon).", "RPBE single point on a slab in our DFT code, with a search for lower electronic states, 2 runs (108 to 113 atoms): 114 to 122 s each on 16 vCPUs (Intel Xeon).", "searches for saddles and their ends with a learned potential, and not DFT (113 atoms): 42 s on one shared H100.", "rev-vdW-DF2 force constants of an adsorbate by finite differences in our DFT code (113 atoms): 638 s on 16 vCPUs (AMD EPYC)."]}